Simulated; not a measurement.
{"formula": "LiErGe", "space_group": "P-62m", "property": "Seebeck coefficient against doping and temperature", "of": {"carriers": "holes"}, "method": {"name": "Boltzmann equation at a constant relaxation time, on r²SCAN's bands with spin–orbit coupling", "program": "VASP 6.6.1 and BoltzTraP2 26.3.1", "known_error": "In our tests on six undoped semimetals at 300 K, it had the wrong sign in four, and missed the measured coefficients by 9 to 177 μV/K. In later tests with our DFT code on ScAs and WSi₂, whose bands overlap by over 1 eV, it had the right signs, and missed their small coefficients by up to 7 μV/K. Our only test on a doped crystal whose bands overlap by over 0.1 eV in r²SCAN was Cu₃SbSe₄, which is really a semiconductor, and there it missed measured coefficients by up to 340 μV/K."}, "notes": ["The bands are VASP's, with its own PAW files, since our DFT code can't give spin–orbit coupling with the PAW files that we made to hold 4f in the core. So their gap without the coupling can differ from the ground state's.", "BoltzTraP2 interpolated the bands from 363 k-points that symmetry leaves distinct, and misses further points near the edges by about 2 meV.", "Each mass is that of one parabolic band with as many holes and the same conductivity or Seebeck coefficient. Those are of the holes alone, and count the undoped crystal's own among them.", "The values without an axis are for grains of all orientations side by side.", "While one sign of carrier conducts, the coefficient depends on how the relaxation time changes with energy, and not on its length. The second set of values has scattering in proportion to the density of states, which in doped crystals missed measurements by more, nearly always falling short, and sometimes had the wrong sign. Among undoped semimetals it had the measured sign in CoSi, NbP, NbAs, TaAs and ScAs, but on r²SCAN's bands not in Fe₂VAl.", "Doping only moves the Fermi level in the static crystal's bands, which is crude at 10²¹ per cm³. Phonon drag and polarons are left out, and whether the crystal can be so doped or so heated isn't calculated.", "The remaining notes are on the crystal's structure and ground state.", "Er is calculated as trivalent, with its 4f electrons held in the core, so their moment and levels are left out. Its PAW file is pslibrary's, regenerated with an added f projector that was set by agreement with VASP."], "caution": "Some of these results are doubtful; see the notes after them.", "values": {"net_doping_per_cm3": [1e+18, 1e+19, 1e+20, 1e+21], "seebeck_coefficient_microvolt_per_K": {"300 K": [-34, -31, 12, 26], "600 K": [-30, -27, 8, 60], "900 K": [-24, -22, 1, 83]}, "seebeck_coefficient_with_scattering_by_density_of_states_microvolt_per_K": {"300 K": [-56, -57, -45, 1], "600 K": [-58, -58, -54, 5], "900 K": [-51, -52, -52, -8]}, "seebeck_coefficient_by_axis_microvolt_per_K": {"a": {"300 K": [9, 12, 38, 31], "600 K": [29, 32, 59, 58], "900 K": [42, 44, 63, 76]}, "c": {"300 K": [-56, -54, -7, 21], "600 K": [-57, -54, -22, 62], "900 K": [-53, -51, -30, 88]}}, "conductivity_over_relaxation_time_1e18_per_ohm_m_s": {"300 K": [14, 14, 13, 46], "600 K": [19, 19, 18, 44], "900 K": [25, 25, 24, 43]}, "conductivity_over_relaxation_time_by_axis_1e18_per_ohm_m_s": {"a": {"300 K": [7.2, 7.3, 8.2, 33], "600 K": [9.0, 9.0, 10, 30], "900 K": [11, 11, 12, 28]}, "c": {"300 K": [28, 27, 22, 74], "600 K": [40, 39, 35, 73], "900 K": [52, 52, 48, 73]}}, "undoped_seebeck_coefficient_microvolt_per_K": {"300 K": -34, "600 K": -30, "900 K": -25}, "undoped_seebeck_coefficient_with_scattering_by_density_of_states_microvolt_per_K": {"300 K": -56, "600 K": -58, "900 K": -51}, "undoped_seebeck_coefficient_by_axis_microvolt_per_K": {"a": {"300 K": 9, "600 K": 28, "900 K": 42}, "c": {"300 K": -56, "600 K": -57, "900 K": -53}}, "undoped_conductivity_over_relaxation_time_1e18_per_ohm_m_s": {"300 K": 14, "600 K": 19, "900 K": 25}, "undoped_conductivity_over_relaxation_time_by_axis_1e18_per_ohm_m_s": {"a": {"300 K": 7.2, "600 K": 9.0, "900 K": 11}, "c": {"300 K": 29, "600 K": 40, "900 K": 52}}, "undoped_carriers_of_each_sign_per_cm3": {"300 K": 5.2e+19, "600 K": 9e+19, "900 K": 1.5e+20}, "fermi_level_below_the_valence_band_top_eV": {"300 K": [0.09, 0.1, 0.14, 0.34], "600 K": [0.08, 0.08, 0.12, 0.33], "900 K": [0.07, 0.07, 0.1, 0.3]}, "conductivity_mass_in_electron_masses": {"300 K": [0.45, 0.45, 0.46, 0.61], "600 K": [0.48, 0.48, 0.49, 0.64], "900 K": [0.54, 0.54, 0.55, 0.69]}, "seebeck_mass_in_electron_masses": {"300 K": [0.88, 0.91, 1.2, 0.85], "600 K": [1.1, 1.1, 1.1, 1.1], "900 K": [1.1, 1.1, 1.2, 1.2]}, "highest_power_factor_over_relaxation_time_1e10_W_per_m_K2_s": {"300 K": 8.6, "600 K": 16, "900 K": 30}, "doping_at_that_power_factor_per_cm3": {"300 K": 4e+20, "600 K": 7e+20, "900 K": 1e+21}, "seebeck_coefficient_at_that_power_factor_microvolt_per_K": {"300 K": 60, "600 K": 68, "900 K": 83}, "overlap_of_these_bands_eV": 0.19}, "structure": {"cell": {"a": 6.989, "c": 4.195}, "sites": [["Li", "3f", 0.2332, 0, 0], ["Er", "3g", 0.5763, 0, 0.5], ["Ge", "1b", 0, 0, 0.5], ["Ge", "2c", "1/3", "2/3", 0]], "relaxed_in": "r²SCAN", "starting_structure": "a calculated one from the Materials Project"}, "ground_state": {"method": "r²SCAN", "program": "our DFT code", "energy_above_hull_meV_per_atom": 0, "magnetic_order_without_4f_moments": "none"}, "notes_on_the_results": {"notes": ["The undoped crystal's own electrons and holes change the coefficient by 10 μV/K or more up to 10²⁰ per cm³ at 300 K, up to 10²⁰ at 600 K and up to 10²¹ at 900 K, and the second set's often at heavier doping and lower temperature too. Those values, of which some even have their sign reversed, hang on the overlap, and on giving electrons and holes the same relaxation time. r²SCAN can close a real gap. In our DFT code and without spin–orbit coupling, HSE06 gives these bands no gap.", "The bands have an overlap of 0.19 eV, against an overlap of 0.17 eV without spin–orbit coupling. A narrow gap or an overlap can change much with the method, and these results with it. The 4f electrons of Er are held in the core. That leaves out their moments, which would scatter the carriers, and their levels, which may lie in the gap and trap them.", "Within 0.3 eV of their top, the valence bands have maxima at Γ (one valley) and at Γ (one valley, 0.05 eV lower).", "If the real crystal has a gap, even HSE06 may leave it too narrow or closed, since the structure was relaxed without one, which can move the bonds that set it.", "The undoped values hang on the overlap, and the coefficient above all on the assumption that electrons and holes have the same relaxation time.", "The highest power factor is sought among the dopings of 10¹⁷ to 10²¹ per cm³ that give the coefficient the carriers' own sign, and leave the Fermi level within 0.5 eV of the overlap. At 900 K it is still rising at one of those limits. At 300, 600 and 900 K its coefficient is under 100 μV/K in size, so the carriers' own conduction of heat would leave a poor thermoelectric.", "The remaining notes are on the crystal's structure and ground state.", "Learned potentials relaxed some other structures of this formula and put them higher, and DFT didn't calculate them, so one may still be lower.", "The ground state's bands, in r²SCAN, touch or overlap only slightly, and that functional can close a real gap."]}, "run_times": {"this_property": ["VASP, r²SCAN single point, 2 runs (9 atoms): 79 s (45 k-points, light settings) and 3.8 min (360 k-points) on 4 vCPUs.", "VASP, r²SCAN single point with band energies (9 atoms, 360 k-points, bands at 320 k-points): 11 min on 16 vCPUs (AMD EPYC).", "VASP, r²SCAN+SOC single point with band energies, 4 runs (9 atoms, 360 k-points): from 25 min (bands at 30 k-points) to 64 min (bands at 212 k-points) on 16 vCPUs (AMD EPYC), summing to 2.6 h.", "BoltzTraP2, band interpolation and Boltzmann transport (9 atoms, 18 bands, 363 irreducible k-points): 22 s on 4 vCPUs (AMD EPYC).", "BoltzTraP2, band interpolation and search for valleys (9 atoms, 18 bands, 363 irreducible k-points): 16 s on 4 vCPUs (AMD EPYC).", "Together these used 44 vCPU-hours."]}}